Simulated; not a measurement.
{"material": "Al₀.₀₆₂₅Ga₀.₉₃₇₅N/Al₀.₄₃₇₅Ga₀.₅₆₂₅N on GaN(0001)", "family": "junctions of wurtzite nitrides and oxides", "design": {"substrate": "GaN", "face": "0001", "first": "Al0.0625Ga0.9375N", "second": "Al0.4375Ga0.5625N"}, "junction": "Al₀.₀₆₂₅Ga₀.₉₃₇₅N/Al₀.₄₃₇₅Ga₀.₅₆₂₅N on GaN(0001)", "substrate": "GaN", "face": "0001", "method": "VASP. Each layer is strained to the substrate's lattice and relaxed in r²SCAN+rVV10. Its band edges are HSE06's, plus the shift that spin–orbit coupling gives the valence edge in r²SCAN. A superlattice of the two, relaxed in r²SCAN, lines them up. An alloy's conduction edge is the centre of its lowest unfolded valley.", "check_against_measurements": {"summary": "Against ten measured wurtzite junctions, all with GaN or ZnO as one side, changes in the barrier for holes were worse than predicting none. That comes from ScAlN on GaN, which missed a second-hand value (Jin et al., 2020, as quoted by Lonergan et al., 2026) by 0.79 eV. Our DFT code gives the same barrier within 0.01, and the cause is unchecked. Scandium was left out of these rules after that was seen. The other nine missed by 0.07 on average, where their measured barriers average only 0.11 and none is over 0.25, so they miss the bar too. Of four barriers for electrons, two came out at about half the measured value, and one at over twice it. Larger barriers are unchecked, and the gaps weren't scored.", "properties": {"barrier for electrons": {"bar": "missed, with only four measured junctions against the six needed, which were 0.18 eV off on barriers that average 0.33", "least_change_taken_as_resolved": "0.35 eV"}, "barrier for holes": {"bar": "missed, with an error in a change of 0.25 eV, or 0.09 without one junction with scandium, where predicting no change has 0.17 and the bar is half of that", "least_change_taken_as_resolved": "0.35 eV"}}, "failed": {"barrier for holes, counting one junction with scandium, which was then left out of the family": "an error in a change of 0.25 eV, against a bar of 0.09 and 0.17 for predicting no change"}}, "limits": "The atoms are at rest and the interfaces abrupt. Each layer is taken as coherent and uniform, whether or not it could be grown so. This method's gaps are mostly too small, by up to about 0.3 eV in cubic III–V compounds, 0.5 in cubic II–VI ones and 0.9 in ZnO, so it can close a narrow gap that is really open. On this polar face the layers' polarisation gives them fields. The barriers are the steps at the interfaces, without those. An alloy's small cell can split its top valence bands without any strain, which lifts its valence edge. The small cell also mixes the valleys, so the conduction edge can lie 0.3 eV above the cell's lowest level, and is then uncertain by about 0.1. The line-up is the mean over two cuts of the alloy's cell, of which the first is shown.", "definition": "A barrier is the step in energy that a carrier meets in passing from the first layer into the second, as the mean of the superlattice's two interfaces. For electrons it is the second layer's conduction edge less the first's, and for holes the first layer's valence edge less the second's.", "barriers_eV": {"HSE06": {"electrons": 0.425, "holes": 0.229}, "HSE06 with spin–orbit coupling": {"electrons": 0.425, "holes": 0.231}}, "alignment_as_calculated": "of type I, with both carriers in the first layer, though its smaller barrier is near enough to zero for the method's error to change the type", "fields_along_0001_in_the_superlattices_layers_MV_per_cm": [-1.9, 1.5], "first_layer": {"material": "Al0.0625Ga0.9375N", "cell": "one special quasirandom structure of 32 atoms", "unstrained_a_by_Vegards_law_A": 3.177, "mean_strain_in_plane_percent": 0.16, "strain_along_growth_axis_percent": -0.05, "mean_tensile_stress_in_plane_GPa": 0.8, "mean_bond_lengths_A": {"Al–N": 1.897, "Ga–N": 1.948}, "band_gap_eV": {"HSE06": 3.349, "HSE06 with spin–orbit coupling": 3.346}, "HSE06_valleys_above_conduction_edge_eV": {"Γ": [0.0], "U": [2.1, 2.1, 2.1], "K": [2.98], "M": [3.01, 3.01, 3.01]}, "r2SCAN_splitting_of_top_two_valence_bands_by_strain_and_the_cells_low_symmetry_eV": 0.004, "structure_before_relaxing": {"cell_A": [[6.364, 0.0, 0.0], [-3.182, 5.511, 0.0], [0.0, 0.0, 10.326]], "symbols": ["Al", "N", "Ga", "N", "Ga", "N", "Ga", "N", "Ga", "N", "Ga", "N", "Ga", "N", "Ga", "N", "Ga", "N", "Ga", "N", "Ga", "N", "Ga", "N", "Ga", "N", "Ga", "N", "Ga", "N", "Ga", "N"], "positions_A": [[0.0, 1.837, 1.291], [0.0, 1.837, 3.227], [1.591, 0.919, 3.872], [1.591, 0.919, 0.645], [0.0, 1.837, 6.454], [0.0, 1.837, 8.39], [1.591, 0.919, 9.035], [1.591, 0.919, 5.809], [-1.591, 4.593, 1.291], [-1.591, 4.593, 3.227], [0.0, 3.674, 3.872], [0.0, 3.674, 0.645], [-1.591, 4.593, 6.454], [-1.591, 4.593, 8.39], [0.0, 3.674, 9.035], [0.0, 3.674, 5.809], [3.182, 1.837, 1.291], [3.182, 1.837, 3.227], [4.773, 0.919, 3.872], [4.773, 0.919, 0.645], [3.182, 1.837, 6.454], [3.182, 1.837, 8.39], [4.773, 0.919, 9.035], [4.773, 0.919, 5.809], [1.591, 4.593, 1.291], [1.591, 4.593, 3.227], [3.182, 3.674, 3.872], [3.182, 3.674, 0.645], [1.591, 4.593, 6.454], [1.591, 4.593, 8.39], [3.182, 3.674, 9.035], [3.182, 3.674, 5.809]]}, "structure_after_relaxing": {"cell_A": [[6.364, 0.0, 0.0], [-3.182, 5.511, 0.0], [0.0, 0.0, 10.33]], "symbols": ["Al", "N", "Ga", "N", "Ga", "N", "Ga", "N", "Ga", "N", "Ga", "N", "Ga", "N", "Ga", "N", "Ga", "N", "Ga", "N", "Ga", "N", "Ga", "N", "Ga", "N", "Ga", "N", "Ga", "N", "Ga", "N"], "positions_A": [[-0.0, 1.837, 1.282], [-0.0, 1.837, 3.179], [1.585, 0.922, 3.859], [1.556, 0.939, 0.671], [0.0, 1.837, 6.452], [-0.0, 1.837, 8.399], [1.588, 0.92, 9.043], [1.589, 0.92, 5.811], [-1.59, 4.594, 1.284], [-1.591, 4.593, 3.234], [-0.0, 3.667, 3.859], [0.0, 3.634, 0.671], [-1.589, 4.594, 6.45], [-1.588, 4.594, 8.404], [-0.0, 3.671, 9.043], [-0.0, 3.672, 5.811], [3.182, 1.836, 1.284], [3.182, 1.837, 3.234], [4.779, 0.922, 3.859], [4.808, 0.939, 0.671], [3.182, 1.835, 6.45], [3.182, 1.834, 8.404], [4.776, 0.92, 9.043], [4.775, 0.92, 5.811], [1.59, 4.594, 1.284], [1.591, 4.593, 3.234], [3.182, 3.674, 3.868], [3.182, 3.674, 0.65], [1.589, 4.594, 6.45], [1.588, 4.594, 8.404], [3.182, 3.674, 9.033], [3.182, 3.674, 5.82]]}}, "second_layer": {"material": "Al0.4375Ga0.5625N", "cell": "one special quasirandom structure of 32 atoms", "unstrained_a_by_Vegards_law_A": 3.147, "mean_strain_in_plane_percent": 1.11, "strain_along_growth_axis_percent": -0.41, "mean_tensile_stress_in_plane_GPa": 5.3, "mean_bond_lengths_A": {"Al–N": 1.905, "Ga–N": 1.956}, "band_gap_eV": {"HSE06": 4.002, "HSE06 with spin–orbit coupling": 4.003}, "HSE06_valleys_above_conduction_edge_eV": {"Γ": [0.0], "U": [1.68, 1.68, 1.68], "M": [2.38, 2.34, 2.36], "K": [2.34]}, "r2SCAN_splitting_of_top_two_valence_bands_by_strain_and_the_cells_low_symmetry_eV": 0.102, "structure_before_relaxing": {"cell_A": [[6.364, 0.0, 0.0], [-3.182, 5.511, 0.0], [0.0, 0.0, 10.111]], "symbols": ["Al", "N", "Al", "N", "Ga", "N", "Ga", "N", "Al", "N", "Al", "N", "Ga", "N", "Ga", "N", "Ga", "N", "Ga", "N", "Al", "N", "Ga", "N", "Ga", "N", "Al", "N", "Ga", "N", "Al", "N"], "positions_A": [[0.0, 1.837, 1.264], [0.0, 1.837, 3.16], [1.591, 0.919, 3.792], [1.591, 0.919, 0.632], [0.0, 1.837, 6.319], [0.0, 1.837, 8.215], [1.591, 0.919, 8.847], [1.591, 0.919, 5.687], [-1.591, 4.593, 1.264], [-1.591, 4.593, 3.16], [0.0, 3.674, 3.792], [0.0, 3.674, 0.632], [-1.591, 4.593, 6.319], [-1.591, 4.593, 8.215], [0.0, 3.674, 8.847], [0.0, 3.674, 5.687], [3.182, 1.837, 1.264], [3.182, 1.837, 3.16], [4.773, 0.919, 3.792], [4.773, 0.919, 0.632], [3.182, 1.837, 6.319], [3.182, 1.837, 8.215], [4.773, 0.919, 8.847], [4.773, 0.919, 5.687], [1.591, 4.593, 1.264], [1.591, 4.593, 3.16], [3.182, 3.674, 3.792], [3.182, 3.674, 0.632], [1.591, 4.593, 6.319], [1.591, 4.593, 8.215], [3.182, 3.674, 8.847], [3.182, 3.674, 5.687]]}, "structure_after_relaxing": {"cell_A": [[6.364, 0.0, 0.0], [-3.182, 5.511, 0.0], [0.0, 0.0, 10.137]], "symbols": ["Al", "N", "Al", "N", "Ga", "N", "Ga", "N", "Al", "N", "Al", "N", "Ga", "N", "Ga", "N", "Ga", "N", "Ga", "N", "Al", "N", "Ga", "N", "Ga", "N", "Al", "N", "Ga", "N", "Al", "N"], "positions_A": [[0.004, 1.837, 1.272], [0.036, 1.854, 3.171], [1.59, 0.916, 3.771], [1.558, 0.897, 0.693], [0.008, 1.84, 6.3], [0.004, 1.841, 8.246], [1.594, 0.918, 8.867], [1.627, 0.935, 5.672], [-1.596, 4.592, 1.271], [-1.597, 4.593, 3.182], [-0.005, 3.673, 3.758], [-0.037, 3.655, 0.704], [-1.592, 4.592, 6.301], [-1.624, 4.574, 8.258], [-0.006, 3.675, 8.879], [-0.002, 3.676, 5.651], [3.18, 1.845, 1.264], [3.147, 1.861, 3.213], [4.774, 0.922, 3.787], [4.807, 0.941, 0.676], [3.174, 1.842, 6.308], [3.175, 1.878, 8.216], [4.767, 0.924, 8.853], [4.738, 0.937, 5.739], [1.601, 4.588, 1.263], [1.597, 4.553, 3.218], [3.188, 3.675, 3.786], [3.222, 3.694, 0.616], [1.592, 4.583, 6.311], [1.621, 4.569, 8.273], [3.185, 3.67, 8.855], [3.184, 3.634, 5.678]]}}, "superlattice_before_relaxing": {"cell_A": [[6.364, 0.0, 0.0], [-3.182, 5.511, 0.0], [0.0, 0.0, 30.7]], "symbols": ["Al", "N", "Ga", "N", "Ga", "N", "Ga", "N", "Ga", "N", "Ga", "N", "Ga", "N", "Ga", "N", "Ga", "N", "Ga", "N", "Ga", "N", "Ga", "N", "Ga", "N", "Ga", "N", "Ga", "N", "Ga", "N", "Al", "N", "Ga", "N", "Ga", "N", "Ga", "N", "Ga", "N", "Ga", "N", "Ga", "N", "Ga", "N", "Al", "N", "Al", "N", "Ga", "N", "Ga", "N", "Al", "N", "Al", "N", "Ga", "N", "Ga", "N", "Ga", "N", "Ga", "N", "Al", "N", "Ga", "N", "Ga", "N", "Al", "N", "Ga", "N", "Al", "N", "Al", "N", "Al", "N", "Al", "N", "Al", "N", "Ga", "N", "Ga", "N", "Ga", "N", "Al", "N"], "positions_A": [[-0.0, 1.837, 1.282], [-0.0, 1.837, 3.179], [1.585, 0.922, 3.859], [1.556, 0.939, 0.671], [0.0, 1.837, 6.452], [-0.0, 1.837, 8.399], [1.588, 0.92, 9.043], [1.589, 0.92, 5.811], [-1.59, 4.594, 1.284], [-1.591, 4.593, 3.234], [-0.0, 3.667, 3.859], [-0.0, 3.634, 0.671], [-1.589, 4.594, 6.45], [-1.588, 4.594, 8.404], [-0.0, 3.671, 9.043], [-0.0, 3.672, 5.811], [3.182, 1.836, 1.284], [3.182, 1.837, 3.234], [4.779, 0.922, 3.859], [4.808, 0.939, 0.671], [3.182, 1.835, 6.45], [3.182, 1.834, 8.404], [4.776, 0.92, 9.043], [4.775, 0.92, 5.811], [1.59, 4.594, 1.284], [1.591, 4.593, 3.234], [3.182, 3.674, 3.868], [3.182, 3.674, 0.65], [1.589, 4.594, 6.45], [1.588, 4.594, 8.404], [3.182, 3.674, 9.033], [3.182, 3.674, 5.82], [-0.0, 1.837, 11.612], [-0.0, 1.837, 13.509], [1.585, 0.922, 14.189], [1.556, 0.939, 11.001], [-1.59, 4.594, 11.615], [-1.591, 4.593, 13.565], [-0.0, 3.667, 14.189], [-0.0, 3.634, 11.001], [3.182, 1.836, 11.615], [3.182, 1.837, 13.565], [4.779, 0.922, 14.189], [4.808, 0.939, 11.001], [1.59, 4.594, 11.615], [1.591, 4.593, 13.565], [3.182, 3.674, 14.199], [3.182, 3.674, 10.98], [0.004, 1.837, 16.768], [0.036, 1.854, 18.666], [1.59, 0.916, 19.266], [1.558, 0.897, 16.188], [0.008, 1.84, 21.795], [0.004, 1.841, 23.741], [1.594, 0.918, 24.362], [1.627, 0.935, 21.168], [-1.596, 4.592, 16.767], [-1.597, 4.593, 18.677], [-0.005, 3.673, 19.253], [-0.037, 3.655, 16.199], [-1.592, 4.592, 21.797], [-1.624, 4.574, 23.753], [-0.006, 3.675, 24.374], [-0.002, 3.676, 21.146], [3.18, 1.845, 16.76], [3.147, 1.861, 18.708], [4.774, 0.922, 19.282], [4.807, 0.941, 16.171], [3.174, 1.842, 21.803], [3.175, 1.878, 23.712], [4.767, 0.924, 24.348], [4.738, 0.937, 21.234], [1.601, 4.588, 16.758], [1.597, 4.553, 18.713], [3.188, 3.675, 19.281], [3.222, 3.694, 16.111], [1.592, 4.583, 21.806], [1.621, 4.569, 23.769], [3.185, 3.67, 24.35], [3.184, 3.634, 21.174], [0.004, 1.837, 26.904], [0.036, 1.854, 28.803], [1.59, 0.916, 29.403], [1.558, 0.897, 26.325], [-1.596, 4.592, 26.903], [-1.597, 4.593, 28.814], [-0.005, 3.673, 29.39], [-0.037, 3.655, 26.336], [3.18, 1.845, 26.896], [3.147, 1.861, 28.845], [4.774, 0.922, 29.419], [4.807, 0.941, 26.308], [1.601, 4.588, 26.895], [1.597, 4.553, 28.85], [3.188, 3.675, 29.418], [3.222, 3.694, 26.248]]}, "superlattice_after_relaxing": {"cell_A": [[6.364, 0.0, 0.0], [-3.182, 5.511, 0.0], [0.0, 0.0, 30.7]], "symbols": ["Al", "N", "Ga", "N", "Ga", "N", "Ga", "N", "Ga", "N", "Ga", "N", "Ga", "N", "Ga", "N", "Ga", "N", "Ga", "N", "Ga", "N", "Ga", "N", "Ga", "N", "Ga", "N", "Ga", "N", "Ga", "N", "Al", "N", "Ga", "N", "Ga", "N", "Ga", "N", "Ga", "N", "Ga", "N", "Ga", "N", "Ga", "N", "Al", "N", "Al", "N", "Ga", "N", "Ga", "N", "Al", "N", "Al", "N", "Ga", "N", "Ga", "N", "Ga", "N", "Ga", "N", "Al", "N", "Ga", "N", "Ga", "N", "Al", "N", "Ga", "N", "Al", "N", "Al", "N", "Al", "N", "Al", "N", "Al", "N", "Ga", "N", "Ga", "N", "Ga", "N", "Al", "N"], "positions_A": [[0.007, 1.841, 1.263], [0.004, 1.84, 3.164], [1.585, 0.922, 3.843], [1.552, 0.937, 0.624], [-0.001, 1.836, 6.442], [-0.001, 1.836, 8.398], [1.588, 0.92, 9.042], [1.589, 0.919, 5.804], [-1.589, 4.594, 1.26], [-1.59, 4.593, 3.218], [-0.0, 3.667, 3.844], [-0.004, 3.632, 0.623], [-1.589, 4.594, 6.442], [-1.589, 4.594, 8.405], [0.0, 3.67, 9.042], [-0.0, 3.671, 5.804], [3.174, 1.839, 1.264], [3.179, 1.838, 3.22], [4.78, 0.922, 3.834], [4.809, 0.939, 0.688], [3.183, 1.834, 6.44], [3.182, 1.833, 8.403], [4.775, 0.919, 9.045], [4.775, 0.919, 5.798], [1.588, 4.585, 1.264], [1.591, 4.589, 3.22], [3.183, 3.674, 3.853], [3.185, 3.676, 0.615], [1.589, 4.595, 6.44], [1.588, 4.594, 8.403], [3.181, 3.673, 9.03], [3.182, 3.674, 5.813], [0.0, 1.837, 11.614], [0.001, 1.838, 13.514], [1.58, 0.919, 14.2], [1.555, 0.939, 11.006], [-1.589, 4.593, 11.614], [-1.588, 4.593, 13.567], [-0.005, 3.664, 14.202], [0.0, 3.632, 11.005], [3.18, 1.834, 11.62], [3.179, 1.835, 13.579], [4.782, 0.923, 14.195], [4.807, 0.938, 11.01], [1.588, 4.592, 11.62], [1.587, 4.591, 13.58], [3.186, 3.676, 14.201], [3.181, 3.673, 10.986], [0.005, 1.838, 16.763], [0.037, 1.856, 18.662], [1.591, 0.917, 19.268], [1.551, 0.896, 16.167], [0.01, 1.841, 21.802], [0.005, 1.841, 23.748], [1.595, 0.918, 24.373], [1.628, 0.937, 21.168], [-1.59, 4.594, 16.763], [-1.592, 4.595, 18.673], [-0.005, 3.674, 19.258], [-0.038, 3.651, 16.172], [-1.593, 4.593, 21.8], [-1.625, 4.575, 23.758], [-0.006, 3.677, 24.383], [-0.002, 3.676, 21.149], [3.179, 1.837, 16.753], [3.148, 1.857, 18.702], [4.775, 0.923, 19.287], [4.812, 0.94, 16.155], [3.174, 1.844, 21.808], [3.175, 1.88, 23.717], [4.767, 0.924, 24.36], [4.739, 0.938, 21.238], [1.591, 4.59, 16.758], [1.594, 4.555, 18.711], [3.189, 3.675, 19.274], [3.22, 3.696, 16.152], [1.594, 4.582, 21.811], [1.623, 4.569, 23.774], [3.186, 3.671, 24.363], [3.185, 3.634, 21.168], [0.005, 1.84, 26.917], [0.038, 1.858, 28.81], [1.583, 0.917, 29.424], [1.559, 0.897, 26.336], [-1.594, 4.592, 26.92], [-1.592, 4.593, 28.831], [-0.005, 3.669, 29.422], [-0.037, 3.656, 26.343], [3.18, 1.845, 26.918], [3.148, 1.859, 28.871], [4.783, 0.924, 29.441], [4.807, 0.942, 26.32], [1.598, 4.589, 26.913], [1.593, 4.553, 28.868], [3.189, 3.679, 29.431], [3.222, 3.694, 26.262]]}, "run_times": ["r²SCAN+rVV10 relaxation of a strained layer in VASP, 2 runs (32 atoms): 1,260 to 1,335 s each on 16 vCPUs (Intel Xeon).", "r²SCAN and HSE06 levels of a strained layer in VASP, 2 runs (32 atoms): 2,213 to 3,605 s each on 16 vCPUs (AMD EPYC).", "r²SCAN levels of a strained layer, without and with spin–orbit coupling, in VASP, 2 runs (32 atoms): 656 to 864 s each on 16 vCPUs (Intel Xeon).", "r²SCAN relaxation of the superlattice in VASP, 2 runs (96 atoms): 939 to 1,364 s each on 60 vCPUs (AMD EPYC, Intel Xeon)."]}